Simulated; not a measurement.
{"formula": "BaAgTeF", "space_group": "P4/nmm", "property": "Seebeck coefficient against doping and temperature", "of": {"carriers": "holes"}, "method": {"name": "Boltzmann equation at a constant relaxation time, on HSE06's bands with spin–orbit coupling, as our own script fitted them to its levels and r²SCAN's", "program": "The DFT code and BoltzTraP2 26.3.1", "known_error": "In our only tests with gaps over 1 eV in r²SCAN, on three oxides and TiCoSb, whose gaps reach 2.2 eV, it fell short of all 14 measured coefficients, typically by a third. Our checks add no k-points between the lines that a note describes, so a value can occasionally be off by several times what they show, above all where many bands cross near an edge, as in a supercell."}, "notes": ["Each mass is that of one parabolic band with as many holes and the same conductivity or Seebeck coefficient.", "While one sign of carrier conducts, the coefficient depends on how the relaxation time changes with energy, and not on its length. The second set of values has scattering in proportion to the density of states, which in doped crystals missed measurements by more, nearly always falling short, and sometimes had the wrong sign.", "The highest power factor is sought among the dopings of 10¹⁷ to 10²¹ per cm³ that give the coefficient the carriers' own sign, and leave the Fermi level within 0.5 eV of the gap.", "Doping only moves the Fermi level in the static crystal's bands, which is crude at 10²¹ per cm³. Phonon drag and polarons are left out, and whether the crystal can be so doped or so heated isn't calculated.", "The remaining notes are on the crystal's structure and ground state.", "r²SCAN+rVV10 puts Cu's and Ag's filled d levels too high, so such a compound's gap is typically 0.6 to 1.1 eV too narrow, and can close.", "With spin–orbit coupling a gap in r²SCAN+rVV10 is usually too narrow, so it needn't be nearer the real one than the gap without."], "caution": "Some of these results are doubtful; see the notes after them.", "values": {"net_doping_per_cm3": [1e+18, 1e+19, 1e+20, 1e+21], "seebeck_coefficient_microvolt_per_K": {"300 K": [482, 285, 101, 28], "600 K": [554, 356, 165, 57], "900 K": [603, 405, 213, 83]}, "seebeck_coefficient_with_scattering_by_density_of_states_microvolt_per_K": {"300 K": [453, 258, 82, -3], "600 K": [523, 326, 133, 5], "900 K": [562, 364, 169, 20]}, "seebeck_coefficient_by_axis_microvolt_per_K": {"a": {"300 K": [482, 285, 101, 28], "600 K": [554, 356, 165, 57], "900 K": [603, 405, 213, 83]}, "c": {"300 K": [null, null, null, null], "600 K": [null, null, null, null], "900 K": [null, null, null, null]}}, "conductivity_over_relaxation_time_1e18_per_ohm_m_s": {"300 K": [0.049, 0.48, 4.3, 25], "600 K": [0.042, 0.41, 3.8, 24], "900 K": [0.036, 0.36, 3.4, 24]}, "conductivity_over_relaxation_time_by_axis_1e18_per_ohm_m_s": {"a": {"300 K": [0.073, 0.72, 6.5, 37], "600 K": [0.062, 0.62, 5.7, 37], "900 K": [0.054, 0.54, 5.1, 36]}, "c": {"300 K": [null, null, null, null], "600 K": [null, null, null, null], "900 K": [null, null, null, null]}}, "fermi_level_below_the_valence_band_top_eV": {"300 K": [-0.08, -0.02, 0.07, 0.36], "600 K": [-0.22, -0.1, 0.04, 0.35], "900 K": [-0.38, -0.2, 0.0, 0.33]}, "conductivity_mass_in_electron_masses": {"300 K": [0.58, 0.58, 0.65, 1.1], "600 K": [0.68, 0.68, 0.74, 1.2], "900 K": [0.78, 0.78, 0.83, 1.2]}, "seebeck_mass_in_electron_masses": {"300 K": [0.91, 0.9, 0.78, 0.94], "600 K": [0.8, 0.79, 0.75, 0.96], "900 K": [0.78, 0.78, 0.77, 0.97]}, "highest_power_factor_over_relaxation_time_1e10_W_per_m_K2_s": {"300 K": 5.4, "600 K": 10, "900 K": 17}, "doping_at_that_power_factor_per_cm3": {"300 K": 4e+19, "600 K": 9e+19, "900 K": 2e+20}, "seebeck_coefficient_at_that_power_factor_microvolt_per_K": {"300 K": 168, "600 K": 171, "900 K": 154}, "gap_of_these_bands_eV": 2.27}, "structure": {"origin_choice": 2, "cell": {"a": 4.529, "c": 9.544}, "sites": [["Ag", "2a", 0.75, 0.25, 0], ["Ba", "2c", 0.25, 0.25, 0.3538], ["Te", "2c", 0.25, 0.25, 0.8129], ["F", "2b", 0.75, 0.25, 0.5]], "relaxed_in": "r²SCAN+rVV10", "starting_structure": "a calculated one from the Materials Project"}, "ground_state": {"method": "r²SCAN+rVV10", "program": "dft", "energy_above_hull_meV_per_atom": 0, "magnetic_order": "none"}, "notes_on_the_results": {"notes": ["The bands are r²SCAN's, corrected by a fit to HSE06's own levels at 44 k-points. Near the edges the fit misses a point that is left out of it by about 3 meV, on average.", "The bands have a gap of 2.27 eV, against a gap of 1.93 eV in r²SCAN with spin–orbit coupling.", "Within 0.3 eV of their top, the valence bands have maxima at Γ (one valley).", "The sums count the calculated bands' states within 1.2 eV of the band edges, with BoltzTraP2's limit on the Fermi function's argument (fd._FD_XMAX) set to 60. For the second set, our script finds the mean squared velocity at each energy in bins of 0.005 meV, on up to eight randomly shifted k-meshes.", "BoltzTraP2 interpolated the bands from 202 k-points that symmetry leaves distinct, and misses further points near the edges by about 1 meV. The crystal's lattice planes lie up to 9.5 Å apart, so each k-point near a band edge was put on a line of 12 across the zone, at right angles to those planes. As a check, the sums were repeated with lines of half as many, and with a Fourier series that is smoother from one line to the next, each time with other random shifts. That changes the given tables of Seebeck coefficients and conductivities by 3% or less, with a coefficient's size taken as at least 86 μV/K and at most 500. The values along an axis are null wherever it conducts under 2% as well as the best, since the fit's errors of a few meV can exceed the bands' own dispersion along it.", "The values without an axis are for grains of all orientations side by side. It can conduct under 5% as well along c as it does at best, so the coefficient there is of little use."]}, "run_times": {"this_property": ["r²SCAN single point, 2 runs (8 atoms): 11 s (75 k-points) and 11 s (192 k-points) on 4 vCPUs (AMD EPYC).", "r²SCAN single point with band energies, 2 runs (8 atoms, 75 k-points): 9 s (bands at 3 k-points) and 17 s (bands at 58 k-points) on 4 vCPUs (AMD EPYC).", "r²SCAN+SOC single point with band energies, 4 runs (8 atoms, 75 k-points): from 12 s (bands at 30 k-points) to 34 s (bands at 107 k-points) on 16 vCPUs, summing to 73 s.", "r²SCAN+SOC single point with band energies, 3 runs (8 atoms, 75 k-points): from 17 s (bands at 6 k-points) to 20 s (bands at 12 k-points) on 4 vCPUs (AMD EPYC), summing to 54 s.", "Gaussian-process model of a hybrid's correction to the bands, 3 runs: 1 s each on 4 vCPUs (AMD EPYC), summing to 3 s.", "HSE06+SOC single point with band energies, 2 runs (8 atoms, 18 k-points, light settings): 99 s (bands at 21 k-points) and 1.8 min (bands at 17 k-points) on 16 vCPUs (AMD EPYC).", "BoltzTraP2, band interpolation and Boltzmann transport, 3 runs (8 atoms, 6 bands): from 13 s (141 irreducible k-points) to 14 s (202 irreducible k-points) on 4 vCPUs (Intel Xeon), summing to 40 s.", "BoltzTraP2, band interpolation and search for valleys (8 atoms, 6 bands, 101 irreducible k-points): 3 s on 4 vCPUs (Intel Xeon).", "Together these used 84 vCPU-minutes."]}}